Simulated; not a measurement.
{"material": "amorphous Ni₅₄N₂₇Zr₁₉", "nominal_atomic_percent": {"N": 27.0, "Ni": 54.0, "Zr": 19.0}, "how_its_cells_were_made": "The learned potential PET-MAD-S 1.6 cooled 6 melts of about 100 atoms (starting temperature 2800 to 3300 K) at 62 to 74 K/ps, with its pressure corrected to DFT's, to 45% of their starting temperature, and then to 300 K in a few ps. VASP, in r²SCAN at one k-point, without spin, then relaxed each glass's atoms and volume at 0 K. Springs keep nitrogen atoms from pairing while a cell is hot, so a real melt might lose that nitrogen as gas. So fast a quench leaves more disorder than a real glass has, and the composition may really crystallise or unmix.", "caution": "Some of these results are doubtful; see the notes after them.", "cell": "Number 6 of 6. One cell's values scatter about the glass's.", "atoms_in_the_cell": {"N": 28, "Ni": 55, "Zr": 19}, "structure": {"method": "A learned potential's quench, relaxed in r²SCAN by VASP.", "cubic_cell_side_angstrom": 10.642, "positions_angstrom": {"N": [[3.61, 3.77, 4.41], [2.46, 8.52, 9.73], [2.75, 10.2, 4.98], [3.83, 4.95, 8.36], [7.05, 4.8, 10.07], [4.75, 7.05, 10.18], [6.46, 9.0, 0.88], [3.52, 10.12, 1.02], [3.96, 1.47, 7.1], [4.37, 1.32, 3.34], [3.31, 6.63, 6.37], [6.6, 6.67, 6.03], [2.15, 2.84, 2.36], [4.64, 8.18, 3.89], [10.35, 3.5, 8.34], [9.96, 4.66, 1.26], [5.96, 0.43, 9.62], [8.38, 1.82, 9.62], [7.71, 7.11, 2.7], [1.0, 1.91, 5.37], [2.03, 4.72, 10.6], [5.2, 5.58, 1.94], [4.67, 9.19, 7.95], [4.32, 2.55, 0.46], [0.88, 0.31, 2.02], [0.68, 7.77, 3.83], [1.35, 1.24, 9.7], [7.95, 0.44, 1.98]], "Ni": [[5.27, 3.79, 5.21], [9.01, 6.23, 1.49], [7.0, 3.51, 3.6], [9.51, 9.89, 6.88], [9.5, 7.72, 3.33], [7.34, 2.44, 5.66], [2.11, 8.78, 0.85], [9.11, 7.15, 9.84], [9.96, 9.32, 9.18], [3.55, 3.73, 9.85], [3.02, 5.01, 5.56], [7.86, 8.74, 8.24], [10.53, 4.91, 3.07], [7.61, 0.04, 5.74], [10.56, 8.15, 5.46], [8.0, 8.02, 5.69], [9.48, 9.99, 4.49], [5.06, 5.66, 6.79], [1.36, 6.5, 6.88], [7.33, 4.93, 5.67], [5.83, 9.35, 4.87], [8.35, 1.35, 3.67], [8.85, 3.74, 7.13], [9.67, 10.51, 2.14], [10.28, 8.38, 0.85], [2.02, 5.33, 8.84], [9.22, 3.65, 4.7], [7.21, 2.05, 1.68], [6.37, 3.61, 7.49], [5.98, 1.12, 4.24], [8.97, 3.44, 2.25], [1.15, 6.96, 2.25], [5.41, 5.22, 9.25], [3.98, 3.39, 7.43], [5.91, 8.15, 6.99], [1.01, 10.58, 5.61], [2.6, 1.63, 8.32], [1.03, 9.38, 3.0], [0.29, 10.63, 0.23], [1.02, 6.1, 4.59], [10.27, 5.42, 8.38], [1.11, 8.92, 7.31], [0.98, 7.55, 9.3], [1.18, 3.18, 9.64], [9.79, 7.55, 7.57], [0.99, 3.85, 1.3], [2.23, 4.43, 3.35], [9.7, 1.52, 5.8], [7.88, 1.62, 7.74], [9.66, 5.77, 5.88], [8.32, 5.59, 3.68], [6.82, 4.41, 1.42], [1.81, 10.1, 9.15], [0.44, 5.86, 0.17], [3.22, 10.05, 6.87]], "Zr": [[5.81, 6.42, 3.88], [5.67, 0.36, 7.5], [3.85, 10.01, 3.06], [0.41, 1.94, 3.31], [4.81, 9.4, 10.23], [2.56, 1.4, 0.82], [10.22, 1.3, 8.51], [7.3, 9.29, 2.86], [4.58, 3.23, 2.46], [3.42, 6.11, 0.9], [8.94, 3.88, 10.09], [6.11, 2.53, 10.02], [7.57, 6.07, 7.99], [0.78, 3.76, 6.44], [3.61, 7.37, 8.31], [2.73, 8.03, 4.99], [7.87, 10.48, 10.47], [3.21, 1.72, 5.18], [6.59, 6.9, 0.6]]}}, "density": {"method": "The volume that VASP's r²SCAN gave after the learned potential's quench.", "known_error": "Against 31 measured amorphous metals it was 3% high on average, and its root-mean-square error in a change was 9%.", "g_per_cm3": 7.38}, "resistivity": {"method": "Calculated by the Kubo–Greenwood formula, in r²SCAN without spin, by our plane-wave PAW DFT code, at 500 eV on a shifted 3×3×3 mesh. The formula's delta function is broadened to a half-width of 0.1 eV at 1/e of its height. The conductivity is averaged over the axes. The structure is VASP's relaxed one, with no thermal motion, so the temperature enters only by the Fermi function. Spin–orbit coupling, localisation beyond the cell, and a real sample's impurities, voids and surfaces are left out.", "known_error": "It narrowly missed our bar on 93 measured amorphous metals with under 40% of Mn, Fe and Co. It was about 10% low on average, and the root-mean-square error of the logarithm was 26% (32% among films), against 53% for one constant. By a split made afterwards, the 71 that are based on transition metals give 21% against 28%, with 83% of clearly different pairs in the right order, where our bar is 85%. All ten that measure over 300 µΩ cm came out at 0.4 to 0.7 of that. Only one of the 93 held nitrogen, and none was a boride or phosphide of an early transition metal.", "cautions": ["Some of these results are doubtful; see the notes after them."], "at_300_k_microohm_cm": 250.0, "at_other_broadenings_microohm_cm": {"0.05 eV": 230.0, "0.2 eV": 242.0, "0.4 eV": 226.0}, "notes_on_the_results": {"cautions": ["In this cell, the program found no broadening at which the conductivity is level at 300 K.", "The ten checked alloys that were calculated at over 200 µΩ cm came out at 0.5 to 1.4 of their measured values, and mostly too low."]}}, "density_of_states": {"method": "Our sums over the same levels, in r²SCAN without spin, by our plane-wave PAW DFT code, each broadened by exp(−x²/s²) with s = 0.15 eV, and counting both spins.", "known_error": "It wasn't checked against measurements. A measured Sommerfeld coefficient is larger than the bare one, by the electrons' coupling to vibrations and spins.", "at_the_fermi_level_per_ev_and_atom": 0.72}, "notes_on_the_results": {"caution": ["Some or all of this alloy's cells have partly unmixed, into domains about as wide as a cell. So the values can depend on the cell's size, and needn't be a uniform glass's."]}, "run_times": ["r²SCAN ground state and Kubo–Greenwood sums in our DFT code (102 atoms): 179 s on 16 vCPUs (AMD EPYC)."]}